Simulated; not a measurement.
{"formula": "ScSnMoO6", "space_group": "P4_2nm", "property": "orbital make-up of the electronic states", "method": {"name": "r²SCAN+U (U = 2.7 eV on Mo), with Löwdin's projections of the states", "program": "our DFT code", "known_error": "In our tests on eleven compounds of Cr to Ni, VASP's U, which acts on other orbitals than our DFT code's, gave the d states 1 to 9 points more of the valence edge, in one made the lowest empty state another band's, and moved the d states' centre up by up to 0.4 eV and the anion's p down by up to 0.6 in the five where those were compared, while another choice of orbitals often changes a share by 10 to 60% of itself."}, "notes": ["Our DFT code projects the states on free atoms' orbitals, made orthogonal by Löwdin's method, and our own script averages over energy, so counts and shares are approximate.", "A shell's centre is the mean energy of the middle 80% of its filled states, over all its element's atoms, and its marks are the means around their 10% and 90% points. Its count includes its share of the bonds, so a formally empty shell has one too.", "What a shell has below the lowest energy that is counted, as in the 2s bands of N, O and F, is left out, so its count can be short.", "Energies are from the valence-band top, and states are counted down to −12 eV, or −17 for Sn 5s. A shell may have gaps between its marks, so its centre is a mean and needn't be a level. Weight in a distant band can pull a mark far out, and the centre too.", "The U lowers the filled states of the shell that it acts on and raises the empty ones, so these figures depend on its size.", "The shares of the highest filled and the lowest empty state are means over any states that are degenerate with them. Those within 0.3 eV can differ, since a flatter band nearby can outweigh that state.", "The rest of the states lies in shells that aren't named, such as most elements' outer s, or in no orbital, as between the atoms. Most metals' empty p shells aren't projected on, so their neighbours' counts and shares take in part of that weight.", "The d shell of Sc is wide enough to take in part of the neighbours' states, so its weight in the filled states can be too high.", "These states are calculated without spin–orbit coupling, which would split Sn 5p.", "The remaining notes are on the crystal's structure and ground state.", "The gap in r²SCAN+U may be too narrow, but a U on Mo or W can also open a gap in a crystal that is really a metal.", "r²SCAN+U can choose the wrong magnetic order, or give one to a crystal that really has none.", "A U can give moments to a compound with one d electron that really has none, as it does the metal SrVO₃, and VO₂, whose ions really pair."], "caution": "The crystal's structure or ground state is in some doubt; see the notes after the results.", "values": {"filled_shells": {"Sc 3d": {"electrons_per_atom": 1.1, "centre_eV": -3.41, "lower_mark_eV": -5.7, "upper_mark_eV": -1.7}, "Sn 5s": {"electrons_per_atom": 0.6, "centre_eV": -6.97, "lower_mark_eV": -7.7, "upper_mark_eV": -3.2}, "Sn 5p": {"electrons_per_atom": 0.8, "centre_eV": -4.69, "lower_mark_eV": -6.0, "upper_mark_eV": -2.5}, "Mo 4d": {"electrons_per_atom": 3.4, "centre_eV": -4.05, "lower_mark_eV": -6.2, "upper_mark_eV": -0.3}, "O 2p": {"electrons_per_atom": 4.9, "centre_eV": -3.0, "lower_mark_eV": -5.6, "upper_mark_eV": -1.3}}, "shares_within_0.3_eV_of_the_valence_band_top_percent": {"Mo 4d": 51, "O 2p": 39, "Sn 5s": 3, "Sn 5p": 2, "Sc 3d": 2, "the rest": 4}, "shares_within_0.3_eV_of_the_conduction_band_bottom_percent": {"Mo 4d": 63, "O 2p": 26, "Sc 3d": 5, "Sn 5p": 2, "Sn 5s": 2, "the rest": 4}, "shares_of_the_highest_filled_state_percent": {"Mo 4d": 51, "O 2p": 41, "Sn 5p": 2, "Sn 5s": 1, "Sc 3d": 1, "the rest": 4}, "shares_of_the_lowest_empty_state_percent": {"Mo 4d": 67, "O 2p": 22, "Sn 5p": 5, "Sc 3d": 2, "the rest": 4}}, "structure": {"cell": {"a": 4.71, "c": 9.556}, "sites": [["Sc", "2a", 0, 0, 0], ["Sn", "2a", 0, 0, 0.3368], ["Mo", "2a", 0, 0, 0.6691], ["O", "4c", 0.1894, 0.1894, 0.5093], ["O", "4c", 0.1943, 0.1943, 0.8312], ["O", "4c", 0.2106, 0.2106, 0.1744]], "relaxed_in": "r²SCAN+U (U = 2.7 eV on Mo)", "starting_structure": "a calculated one from the Alexandria database"}, "ground_state": {"method": "r²SCAN+U", "program": "our DFT code", "energy_above_hull_meV_per_atom": 28, "magnetic_order": "antiferromagnetic"}, "notes_on_the_results": {"notes": ["The remaining notes are on the crystal's structure and ground state.", "The electrons with a U may settle in several states, and this is the lowest that a search found in this cell."]}, "run_times": {"this_property": ["Our DFT code, r²SCAN+U single point with density of states (18 atoms, 108 k-points, 864-point k-mesh for the density of states, spin-polarised): 93 s on 16 vCPUs (AMD EPYC)."]}}